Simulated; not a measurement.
{"material": "amorphous Si₀.₈Mg₀.₂O₁.₈ on InGaP₂", "family": "amorphous insulators on silicon, germanium and other cubic channels", "design": {"channel": "InGaP2", "host": "Si", "guest": "Mg", "share": 0.2, "nitrogen": 0}, "what": "one periodic stack of amorphous Si₀.₈Mg₀.₂O₁.₈ and InGaP₂(001), with two interfaces", "formula": "Ga24In24Mg11O111P40Si44", "method": "A stack is periodic, with two abrupt interfaces on InGaP₂(001), and has no native oxide, interlayer, hydrogen or fixed charge. Both of the channel's faces end in Ga and In. The insulator has just enough extra anions to take the electrons of the faces' cut bonds. The channel is an unstrained, ordered cell of eight atoms, and not a random alloy. The insulator was melted and quenched between the faces by the learned potential PET-MAD, with every mass set to 25 u, under restraints that keep the channel whole, its back bonds free of anions, the anions apart and the film unpolarised. Then r²SCAN relaxed it for up to about eight steps at one k-point, with the channel's inner planes held, and lined up the two sides by the potentials at their atoms. The insulator's edges are medians over 6 cells of the glass alone, which PET-MAD quenched and r²SCAN relaxed. They are from PBE0 with 1/ε∞ of exact exchange, in one snapshot of PET-MAD's zero-point and 300 K vibrations. The channel's edges are HSE06's at r²SCAN's lattice, with the valence edge raised as spin–orbit coupling raises r²SCAN's. The code is our DFT code, but for the channel's lattice and spin–orbit shift and the glass's ε∞, which are VASP's.", "check_against_measurements": {"summary": "This method failed its check, against internal photoemission from one group on 12 channels and photoemission from seven groups on silicon. Between channels, a change in the insulator's conduction edge over the channel's valence edge was 0.68 eV off (root mean square), where 0.5 was allowed and predicting no change gives 0.70. A change of insulator was 0.69 eV off for electrons, against 0.64, and 0.87 for holes, against 0.92. Without silica, both were about twice as far off as predicting no change. Against internal photoemission, the conduction edges of insulators other than silica lay 0.5 eV too low on silicon, on average, and 0.5 eV too high on germanium. Barriers for holes were 0.7 eV too high on average, and Al₂O₃'s and HfO₂'s on silicon 0.9 to 2.3 eV too high. Nine of the alloy channels weren't compared, SiGe among them. The channel's gap, which the barrier for electrons subtracts, is unchecked, as are the density, the permittivity and the bonds.", "properties": {}}, "caveats": ["The potential feels no long-range field, and it sets where the ions near the interface end up, and so the interface's dipole. Melting eight pairs again in r²SCAN moved their mean barriers by up to 0.7 eV, and the standard errors leave that out.", "A stack has a gap if r²SCAN gives it over 0.3 eV at its one k-point. The others are averaged in, and the mean is unsound if they are the majority.", "By our own rule, a cell is partly crystallised if its cations' strongest Bragg peak is over half a perfect crystal's. Glassy ones have 0.15 to 0.4 of it, and some lie between.", "The hybrid's gaps of these glasses can miss those of real films by about 2 eV either way. Silica's is 9.9 eV against a measured 8.9 (Afanas'ev and Stesmans, 2000)."], "this_stack": {"electron_barrier_ev": 3.557, "hole_barrier_ev": 3.409, "r2scan_gap_at_one_k_point_ev": 1.697}, "mean_of_all_stacks": {"electron_barrier_ev": 3.381, "hole_barrier_ev": 3.585, "percent_with_a_gap": 100.0}, "partly_crystallised": false, "strongest_bragg_peak_of_the_cations": 0.152, "mean_atom_of_the_channel_faces": {"bonds_to_insulator_anions": 2.0, "bonds_to_insulator_cations": 0.188, "bonds_along_the_face": 0.0, "share_with_under_four_bonds": 0.062}, "largest_force_left_ev_angstrom": 0.063, "quench_ps": 13.8, "structure_from_learned_potential": {"lattice_angstrom": [[11.355, 0.0, 0.0], [0.0, 11.355, 0.0], [0.0, 0.0, 33.349]], "sites_fractional": [["Ga", 0.0312, 0.0165, 0.4205], ["In", 0.2653, 0.2592, 0.424], ["Ga", 0.0088, 0.5198, 0.4285], ["In", 0.2353, 0.7354, 0.431], ["Ga", 0.5289, 0.0273, 0.4161], ["In", 0.7435, 0.2326, 0.4249], ["Ga", 0.5075, 0.4935, 0.4144], ["In", 0.7076, 0.7147, 0.4333], ["P", 0.114, 0.3816, 0.3866], ["P", 0.3872, 0.1281, 0.3799], ["P", 0.1193, 0.8687, 0.3831], ["P", 0.3799, 0.6285, 0.3833], ["P", 0.627, 0.3663, 0.3784], ["P", 0.8948, 0.1291, 0.3825], ["P", 0.6169, 0.8659, 0.3856], ["P", 0.8765, 0.632, 0.3872], ["Ga", 0.0029, 0.2555, 0.3406], ["In", 0.2493, 0.9973, 0.3403], ["Ga", 0.9951, 0.7502, 0.342], ["In", 0.2489, 0.5011, 0.3407], ["Ga", 0.5034, 0.2513, 0.3384], ["In", 0.7542, 0.999, 0.3416], ["Ga", 0.4968, 0.75, 0.3407], ["In", 0.7566, 0.505, 0.3403], ["P", 0.1144, 0.125, 0.2979], ["P", 0.3856, 0.375, 0.2979], ["P", 0.1144, 0.625, 0.2979], ["P", 0.3856, 0.875, 0.2979], ["P", 0.6144, 0.125, 0.2979], ["P", 0.8856, 0.375, 0.2979], ["P", 0.6144, 0.625, 0.2979], ["P", 0.8856, 0.875, 0.2979], ["Ga", 0.0, 0.0, 0.2554], ["In", 0.25, 0.25, 0.2554], ["Ga", 0.0, 0.5, 0.2554], ["In", 0.25, 0.75, 0.2554], ["Ga", 0.5, 0.0, 0.2554], ["In", 0.75, 0.25, 0.2554], ["Ga", 0.5, 0.5, 0.2554], ["In", 0.75, 0.75, 0.2554], ["P", 0.1144, 0.375, 0.2128], ["P", 0.3856, 0.125, 0.2128], ["P", 0.1144, 0.875, 0.2128], ["P", 0.3856, 0.625, 0.2128], ["P", 0.6144, 0.375, 0.2128], ["P", 0.8856, 0.125, 0.2128], ["P", 0.6144, 0.875, 0.2128], ["P", 0.8856, 0.625, 0.2128], ["Ga", 0.0, 0.25, 0.1702], ["In", 0.25, 0.0, 0.1702], ["Ga", 0.0, 0.75, 0.1702], ["In", 0.25, 0.5, 0.1702], ["Ga", 0.5, 0.25, 0.1702], ["In", 0.75, 0.0, 0.1702], ["Ga", 0.5, 0.75, 0.1702], ["In", 0.75, 0.5, 0.1702], ["P", 0.1144, 0.125, 0.1277], ["P", 0.3856, 0.375, 0.1277], ["P", 0.1144, 0.625, 0.1277], ["P", 0.3856, 0.875, 0.1277], ["P", 0.6144, 0.125, 0.1277], ["P", 0.8856, 0.375, 0.1277], ["P", 0.6144, 0.625, 0.1277], ["P", 0.8856, 0.875, 0.1277], ["Ga", 0.0036, 0.0009, 0.0885], ["In", 0.249, 0.2512, 0.0848], ["Ga", 0.0025, 0.496, 0.0855], ["In", 0.2517, 0.7563, 0.0824], ["Ga", 0.5044, 0.0, 0.0835], ["In", 0.7497, 0.2471, 0.0862], ["Ga", 0.4909, 0.5113, 0.0866], ["In", 0.7518, 0.7482, 0.0855], ["P", 0.112, 0.3746, 0.0405], ["P", 0.3908, 0.1316, 0.0414], ["P", 0.1272, 0.9064, 0.0427], ["P", 0.381, 0.6266, 0.0405], ["P", 0.6066, 0.3808, 0.051], ["P", 0.8842, 0.11, 0.0477], ["P", 0.63, 0.8704, 0.0378], ["P", 0.8905, 0.624, 0.0424], ["Ga", 0.9762, 0.25, 0.0067], ["In", 0.2309, 0.0612, 0.9935], ["Ga", 0.0278, 0.7526, 0.0107], ["In", 0.2269, 0.5182, 0.995], ["Ga", 0.4856, 0.2816, 0.0033], ["In", 0.7942, 0.9703, 0.9964], ["Ga", 0.5161, 0.7353, 0.9989], ["In", 0.7429, 0.4926, 0.0081], ["O", 0.4177, 0.9381, 0.7189], ["O", 0.074, 0.7514, 0.8274], ["O", 0.3271, 0.1456, 0.5734], ["O", 0.5874, 0.9425, 0.5833], ["O", 0.2154, 0.939, 0.7553], ["O", 0.22, 0.3309, 0.7468], ["Mg", 0.3515, 0.2636, 0.8221], ["Si", 0.8429, 0.8235, 0.727], ["Mg", 0.1893, 0.6064, 0.8246], ["Mg", 0.2922, 0.6354, 0.6769], ["O", 0.2938, 0.5538, 0.573], ["O", 0.7741, 0.1146, 0.667], ["O", 0.4013, 0.5985, 0.931], ["Si", 0.7874, 0.7974, 0.5282], ["Si", 0.3013, 0.1335, 0.9127], ["O", 0.7034, 0.2997, 0.5717], ["Mg", 0.667, 0.7014, 0.7943], ["O", 0.9889, 0.0477, 0.6458], ["O", 0.9877, 0.3113, 0.7559], ["Si", 0.0935, 0.8802, 0.8511], ["Si", 0.6023, 0.9765, 0.5349], ["Si", 0.3896, 0.5974, 0.5389], ["Si", 0.5027, 0.4847, 0.7009], ["O", 0.5635, 0.6188, 0.6962], ["Si", 0.7577, 0.0743, 0.7135], ["O", 0.4226, 0.6478, 0.6364], ["O", 0.6267, 0.0316, 0.7254], ["Si", 0.9346, 0.7774, 0.8088], ["O", 0.5896, 0.8456, 0.8136], ["O", 0.8505, 0.8615, 0.9031], ["O", 0.188, 0.549, 0.7722], ["O", 0.8358, 0.4979, 0.6362], ["O", 0.5428, 0.2978, 0.8054], ["Mg", 0.5795, 0.867, 0.7082], ["O", 0.3424, 0.2085, 0.8759], ["Si", 0.5274, 0.4333, 0.784], ["Si", 0.0973, 0.5749, 0.9138], ["O", 0.2033, 0.9816, 0.6778], ["O", 0.0313, 0.2598, 0.4818], ["O", 0.8472, 0.9644, 0.7198], ["O", 0.825, 0.7081, 0.8232], ["O", 0.3669, 0.0076, 0.9251], ["Si", 0.3737, 0.8579, 0.5076], ["O", 0.1166, 0.1357, 0.7802], ["Si", 0.2331, 0.0466, 0.56], ["O", 0.6016, 0.5739, 0.4488], ["Si", 0.8529, 0.0558, 0.6307], ["O", 0.0349, 0.1623, 0.9638], ["O", 0.2142, 0.3425, 0.5656], ["O", 0.5907, 0.24, 0.8778], ["O", 0.4909, 0.8378, 0.958], ["O", 0.5118, 0.8925, 0.5085], ["Si", 0.8351, 0.2589, 0.5809], ["Si", 0.7993, 0.3608, 0.8231], ["Si", 0.9197, 0.3375, 0.4975], ["O", 0.9848, 0.0249, 0.4728], ["O", 0.1872, 0.9671, 0.8319], ["O", 0.5709, 0.4468, 0.9155], ["O", 0.3787, 0.7978, 0.8901], ["O", 0.5751, 0.1089, 0.5284], ["Si", 0.6793, 0.8606, 0.6068], ["Si", 0.618, 0.2034, 0.8318], ["O", 0.0767, 0.4965, 0.5991], ["O", 0.7355, 0.9307, 0.522], ["O", 0.6515, 0.5931, 0.6207], ["O", 0.4119, 0.3749, 0.4412], ["O", 0.1699, 0.9988, 0.5995], ["O", 0.3396, 0.598, 0.8504], ["O", 0.0903, 0.6434, 0.4512], ["O", 0.7867, 0.1002, 0.9548], ["O", 0.3694, 0.5138, 0.4993], ["Si", 0.8498, 0.3122, 0.7425], ["Si", 0.1694, 0.4783, 0.5626], ["O", 0.9781, 0.6586, 0.9197], ["O", 0.9403, 0.0808, 0.8911], ["Si", 0.8658, 0.973, 0.8731], ["O", 0.891, 0.7551, 0.6883], ["O", 0.295, 0.1946, 0.9574], ["O", 0.1469, 0.3252, 0.8203], ["O", 0.5915, 0.5905, 0.9766], ["O", 0.8877, 0.2856, 0.625], ["O", 0.8412, 0.1145, 0.5861], ["O", 0.932, 0.3752, 0.8366], ["Si", 0.0789, 0.125, 0.4864], ["O", 0.1244, 0.4754, 0.9457], ["O", 0.4418, 0.3554, 0.5807], ["Si", 0.4346, 0.3899, 0.49], ["Mg", 0.6015, 0.4367, 0.5818], ["O", 0.7116, 0.7835, 0.7398], ["Si", 0.3374, 0.6617, 0.892], ["O", 0.7658, 0.5353, 0.5589], ["Si", 0.8921, 0.3878, 0.6576], ["O", 0.1154, 0.524, 0.523], ["O", 0.7158, 0.4285, 0.855], ["O", 0.7579, 0.2227, 0.8254], ["O", 0.8926, 0.6904, 0.613], ["Mg", 0.6534, 0.2465, 0.5175], ["O", 0.3656, 0.5154, 0.7193], ["O", 0.9432, 0.8031, 0.7623], ["O", 0.1989, 0.6699, 0.9053], ["O", 0.5569, 0.941, 0.8879], ["O", 0.765, 0.3147, 0.9206], ["O", 0.9198, 0.3159, 0.5458], ["O", 0.3268, 0.8603, 0.4618], ["O", 0.5714, 0.3913, 0.5023], ["O", 0.3427, 0.1093, 0.7907], ["Si", 0.1135, 0.2767, 0.7734], ["Si", 0.7901, 0.5925, 0.6022], ["O", 0.7255, 0.7646, 0.5735], ["O", 0.5834, 0.5512, 0.7986], ["O", 0.7452, 0.9968, 0.8518], ["O", 0.168, 0.1151, 0.4467], ["Si", 0.2825, 0.4611, 0.7554], ["O", 0.8243, 0.3665, 0.6994], ["O", 0.1369, 0.1042, 0.5294], ["O", 0.7949, 0.2793, 0.4822], ["O", 0.7924, 0.9257, 0.626], ["Si", 0.3419, 0.2796, 0.5588], ["O", 0.0753, 0.8642, 0.899], ["Si", 0.496, 0.5091, 0.9501], ["O", 0.7207, 0.7139, 0.4946], ["O", 0.6063, 0.2353, 0.9715], ["O", 0.363, 0.2797, 0.5093], ["Si", 0.9755, 0.7269, 0.6504], ["O", 0.5665, 0.0747, 0.8194], ["O", 0.0536, 0.2832, 0.8946], ["O", 0.5021, 0.424, 0.6586], ["O", 0.9427, 0.8408, 0.9709], ["O", 0.5225, 0.5787, 0.5527], ["O", 0.557, 0.4068, 0.7371], ["O", 0.0292, 0.4005, 0.6701], ["Si", 0.2777, 0.9038, 0.712], ["Si", 0.5574, 0.6609, 0.6486], ["Si", 0.9648, 0.8004, 0.924], ["O", 0.1647, 0.0838, 0.9065], ["Si", 0.7432, 0.2332, 0.9603], ["O", 0.6199, 0.1171, 0.4454], ["O", 0.3807, 0.4206, 0.7901], ["O", 0.0911, 0.5048, 0.8688], ["Si", 0.6577, 0.3591, 0.8927], ["Mg", 0.4843, 0.0452, 0.7602], ["O", 0.9229, 0.7691, 0.525], ["Si", 0.106, 0.4973, 0.6465], ["Si", 0.2193, 0.0384, 0.7886], ["Si", 0.1077, 0.9674, 0.6416], ["O", 0.2427, 0.4844, 0.654], ["O", 0.1515, 0.683, 0.9895], ["Si", 0.0585, 0.3687, 0.8565], ["O", 0.9536, 0.9172, 0.8355], ["O", 0.2994, 0.9436, 0.5365], ["O", 0.421, 0.4157, 0.9774], ["O", 0.929, 0.468, 0.4757], ["Si", 0.0443, 0.1541, 0.9149], ["O", 0.6095, 0.8008, 0.6474], ["O", 0.7868, 0.3954, 0.7765], ["O", 0.3535, 0.7277, 0.5256], ["O", 0.0688, 0.6257, 0.6641], ["Mg", 0.0074, 0.636, 0.5057], ["Si", 0.6109, 0.9496, 0.8431], ["O", 0.8272, 0.3156, 0.9917], ["Mg", 0.6488, 0.5607, 0.5108], ["O", 0.0599, 0.8343, 0.6383], ["Si", 0.4501, 0.8941, 0.916], ["Mg", 0.3804, 0.4718, 0.6206], ["O", 0.7975, 0.1806, 0.7432], ["O", 0.2626, 0.7694, 0.7047]]}, "structure_after_r2scan": {"lattice_angstrom": [[11.355, 0.0, 0.0], [0.0, 11.355, 0.0], [0.0, 0.0, 33.349]], "sites_fractional": [["Ga", 0.0217, 0.0109, 0.4183], ["In", 0.2564, 0.2518, 0.4258], ["Ga", 0.9989, 0.5134, 0.4284], ["In", 0.2254, 0.7215, 0.4319], ["Ga", 0.5207, 0.0184, 0.4138], ["In", 0.7337, 0.2243, 0.426], ["Ga", 0.5002, 0.4883, 0.4137], ["In", 0.6982, 0.707, 0.4345], ["P", 0.1083, 0.3758, 0.3872], ["P", 0.3797, 0.1263, 0.3797], ["P", 0.1154, 0.8618, 0.3836], ["P", 0.3743, 0.625, 0.3829], ["P", 0.6216, 0.3604, 0.3787], ["P", 0.8881, 0.1283, 0.3818], ["P", 0.6123, 0.8581, 0.3847], ["P", 0.8704, 0.6303, 0.3875], ["Ga", 0.9999, 0.2529, 0.3405], ["In", 0.2445, 0.9923, 0.3406], ["Ga", 0.9914, 0.7463, 0.342], ["In", 0.2439, 0.4956, 0.3412], ["Ga", 0.499, 0.2476, 0.3382], ["In", 0.7493, 0.9945, 0.3421], ["Ga", 0.4926, 0.7455, 0.3404], ["In", 0.7521, 0.5007, 0.341], ["P", 0.1144, 0.125, 0.2979], ["P", 0.3856, 0.375, 0.2979], ["P", 0.1144, 0.625, 0.2979], ["P", 0.3856, 0.875, 0.2979], ["P", 0.6144, 0.125, 0.2979], ["P", 0.8856, 0.375, 0.2979], ["P", 0.6144, 0.625, 0.2979], ["P", 0.8856, 0.875, 0.2979], ["Ga", 0.0, 0.0, 0.2554], ["In", 0.25, 0.25, 0.2554], ["Ga", 0.0, 0.5, 0.2554], ["In", 0.25, 0.75, 0.2554], ["Ga", 0.5, 0.0, 0.2554], ["In", 0.75, 0.25, 0.2554], ["Ga", 0.5, 0.5, 0.2554], ["In", 0.75, 0.75, 0.2554], ["P", 0.1144, 0.375, 0.2128], ["P", 0.3856, 0.125, 0.2128], ["P", 0.1144, 0.875, 0.2128], ["P", 0.3856, 0.625, 0.2128], ["P", 0.6144, 0.375, 0.2128], ["P", 0.8856, 0.125, 0.2128], ["P", 0.6144, 0.875, 0.2128], ["P", 0.8856, 0.625, 0.2128], ["Ga", 0.0, 0.25, 0.1702], ["In", 0.25, 0.0, 0.1702], ["Ga", 0.0, 0.75, 0.1702], ["In", 0.25, 0.5, 0.1702], ["Ga", 0.5, 0.25, 0.1702], ["In", 0.75, 0.0, 0.1702], ["Ga", 0.5, 0.75, 0.1702], ["In", 0.75, 0.5, 0.1702], ["P", 0.1144, 0.125, 0.1277], ["P", 0.3856, 0.375, 0.1277], ["P", 0.1144, 0.625, 0.1277], ["P", 0.3856, 0.875, 0.1277], ["P", 0.6144, 0.125, 0.1277], ["P", 0.8856, 0.375, 0.1277], ["P", 0.6144, 0.625, 0.1277], ["P", 0.8856, 0.875, 0.1277], ["Ga", 0.0061, 0.9995, 0.0875], ["In", 0.2487, 0.2494, 0.0838], ["Ga", 0.0028, 0.4947, 0.0847], ["In", 0.2518, 0.754, 0.083], ["Ga", 0.5075, 0.9975, 0.0837], ["In", 0.7515, 0.2451, 0.086], ["Ga", 0.4905, 0.5114, 0.0867], ["In", 0.7524, 0.747, 0.0849], ["P", 0.1095, 0.3709, 0.0389], ["P", 0.3979, 0.1311, 0.0416], ["P", 0.1315, 0.9026, 0.0415], ["P", 0.3773, 0.6223, 0.0399], ["P", 0.61, 0.3834, 0.0512], ["P", 0.8862, 0.1099, 0.0464], ["P", 0.6285, 0.8681, 0.037], ["P", 0.8916, 0.6232, 0.0413], ["Ga", 0.9723, 0.2499, 0.0031], ["In", 0.2595, 0.0372, 0.9925], ["Ga", 0.0318, 0.7499, 0.0089], ["In", 0.2238, 0.5116, 0.9926], ["Ga", 0.4893, 0.2859, 0.0044], ["In", 0.7956, 0.9677, 0.9962], ["Ga", 0.5111, 0.7325, 0.999], ["In", 0.743, 0.4922, 0.006], ["O", 0.4046, 0.9364, 0.7175], ["O", 0.0602, 0.7419, 0.8248], ["O", 0.311, 0.1278, 0.5669], ["O", 0.5789, 0.9485, 0.5852], ["O", 0.2014, 0.932, 0.753], ["O", 0.205, 0.3233, 0.7424], ["Mg", 0.3401, 0.2523, 0.8216], ["Si", 0.8267, 0.8139, 0.7258], ["Mg", 0.1832, 0.5996, 0.8213], ["Mg", 0.2781, 0.6291, 0.6748], ["O", 0.2723, 0.5388, 0.5717], ["O", 0.7602, 0.1108, 0.6663], ["O", 0.3949, 0.591, 0.9288], ["Si", 0.7672, 0.7946, 0.5276], ["Si", 0.2801, 0.1266, 0.9121], ["O", 0.6946, 0.3017, 0.5752], ["Mg", 0.6506, 0.6929, 0.7932], ["O", 0.9763, 0.0458, 0.6455], ["O", 0.9735, 0.3053, 0.7534], ["Si", 0.0788, 0.8712, 0.8484], ["Si", 0.5886, 0.9798, 0.5363], ["Si", 0.3766, 0.5856, 0.5408], ["Si", 0.4943, 0.473, 0.6966], ["O", 0.5549, 0.6056, 0.6927], ["Si", 0.7448, 0.0664, 0.7125], ["O", 0.4104, 0.637, 0.6345], ["O", 0.6136, 0.0258, 0.7244], ["Si", 0.9194, 0.7666, 0.8074], ["O", 0.5729, 0.8355, 0.8148], ["O", 0.8409, 0.8514, 0.9024], ["O", 0.1853, 0.543, 0.7684], ["O", 0.8173, 0.4829, 0.6333], ["O", 0.5376, 0.2859, 0.8008], ["Mg", 0.5643, 0.8632, 0.7067], ["O", 0.3312, 0.1957, 0.8752], ["Si", 0.5183, 0.4189, 0.7791], ["Si", 0.0903, 0.5675, 0.9116], ["O", 0.1911, 0.977, 0.6761], ["O", 0.013, 0.2535, 0.4797], ["O", 0.8322, 0.954, 0.7169], ["O", 0.81, 0.6966, 0.8214], ["O", 0.3414, 0.9956, 0.9274], ["Si", 0.3603, 0.8468, 0.5094], ["O", 0.1031, 0.1296, 0.7773], ["Si", 0.2089, 0.0335, 0.5569], ["O", 0.5949, 0.5649, 0.4484], ["Si", 0.8399, 0.0505, 0.6307], ["O", 0.0082, 0.1665, 0.9581], ["O", 0.1953, 0.3265, 0.5643], ["O", 0.5757, 0.239, 0.8749], ["O", 0.4775, 0.8347, 0.9581], ["O", 0.4914, 0.8979, 0.5131], ["Si", 0.8263, 0.2536, 0.5817], ["Si", 0.7868, 0.3569, 0.8211], ["Si", 0.9048, 0.3327, 0.4971], ["O", 0.9667, 0.0191, 0.4697], ["O", 0.1703, 0.9593, 0.8289], ["O", 0.5692, 0.4434, 0.9157], ["O", 0.3705, 0.7905, 0.8888], ["O", 0.5643, 0.1125, 0.5288], ["Si", 0.6669, 0.8592, 0.6071], ["Si", 0.6096, 0.1966, 0.83], ["O", 0.0599, 0.4803, 0.5994], ["O", 0.7185, 0.9294, 0.5218], ["O", 0.6422, 0.5887, 0.6183], ["O", 0.3982, 0.3746, 0.44], ["O", 0.1528, 0.9904, 0.5982], ["O", 0.3322, 0.5917, 0.8482], ["O", 0.0794, 0.6341, 0.4527], ["O", 0.7712, 0.0934, 0.9542], ["O", 0.357, 0.513, 0.4987], ["Si", 0.8352, 0.3028, 0.7408], ["Si", 0.1485, 0.4617, 0.5617], ["O", 0.9711, 0.651, 0.9181], ["O", 0.9232, 0.0734, 0.8878], ["Si", 0.8513, 0.9622, 0.8719], ["O", 0.8757, 0.7407, 0.688], ["O", 0.2734, 0.1855, 0.9566], ["O", 0.1339, 0.3217, 0.8165], ["O", 0.5858, 0.5898, 0.9756], ["O", 0.8882, 0.276, 0.6247], ["O", 0.8247, 0.109, 0.5861], ["O", 0.9199, 0.3834, 0.8317], ["Si", 0.0592, 0.1183, 0.4849], ["O", 0.1179, 0.4679, 0.9434], ["O", 0.4205, 0.3351, 0.5811], ["Si", 0.4202, 0.3877, 0.4887], ["Mg", 0.5767, 0.4114, 0.5956], ["O", 0.6947, 0.7768, 0.7386], ["Si", 0.3298, 0.6541, 0.8901], ["O", 0.7697, 0.5402, 0.5549], ["Si", 0.8791, 0.3798, 0.6569], ["O", 0.0899, 0.5053, 0.5225], ["O", 0.7029, 0.4242, 0.8529], ["O", 0.7504, 0.217, 0.8252], ["O", 0.8812, 0.6807, 0.6126], ["Mg", 0.6415, 0.2516, 0.5206], ["O", 0.3583, 0.5014, 0.7152], ["O", 0.9269, 0.7951, 0.761], ["O", 0.1916, 0.6628, 0.9031], ["O", 0.5337, 0.946, 0.8873], ["O", 0.7584, 0.3028, 0.9167], ["O", 0.9067, 0.3086, 0.5454], ["O", 0.3295, 0.835, 0.4624], ["O", 0.5562, 0.3859, 0.5005], ["O", 0.3283, 0.1017, 0.7892], ["Si", 0.1002, 0.2704, 0.77], ["Si", 0.7806, 0.5839, 0.6], ["O", 0.7096, 0.7642, 0.5734], ["O", 0.5702, 0.5392, 0.7931], ["O", 0.7286, 0.9849, 0.852], ["O", 0.1547, 0.1087, 0.4468], ["Si", 0.2739, 0.4493, 0.7517], ["O", 0.8062, 0.3541, 0.6974], ["O", 0.1102, 0.097, 0.5289], ["O", 0.7789, 0.2748, 0.4833], ["O", 0.7818, 0.9189, 0.6271], ["Si", 0.3231, 0.265, 0.5562], ["O", 0.0655, 0.8561, 0.8963], ["Si", 0.4914, 0.5066, 0.9494], ["O", 0.6924, 0.7117, 0.496], ["O", 0.5999, 0.2402, 0.969], ["O", 0.3442, 0.2777, 0.5068], ["Si", 0.9618, 0.721, 0.6499], ["O", 0.556, 0.068, 0.8179], ["O", 0.0345, 0.2779, 0.8887], ["O", 0.4956, 0.4154, 0.653], ["O", 0.9412, 0.8353, 0.9693], ["O", 0.5047, 0.5535, 0.557], ["O", 0.5471, 0.3908, 0.7319], ["O", 0.0117, 0.4029, 0.6724], ["Si", 0.266, 0.8995, 0.7101], ["Si", 0.546, 0.6544, 0.6459], ["Si", 0.958, 0.793, 0.9226], ["O", 0.1455, 0.081, 0.9022], ["Si", 0.7368, 0.2295, 0.9583], ["O", 0.6148, 0.1025, 0.4434], ["O", 0.3716, 0.4034, 0.7856], ["O", 0.0838, 0.4999, 0.8661], ["Si", 0.6489, 0.3532, 0.8911], ["Mg", 0.4713, 0.043, 0.7588], ["O", 0.9018, 0.7642, 0.5218], ["Si", 0.0916, 0.4908, 0.6462], ["Si", 0.2044, 0.0315, 0.7864], ["Si", 0.093, 0.9632, 0.6408], ["O", 0.228, 0.4745, 0.6536], ["O", 0.1514, 0.6772, 0.9861], ["Si", 0.0447, 0.3669, 0.8523], ["O", 0.9373, 0.9057, 0.8338], ["O", 0.2626, 0.9265, 0.5317], ["O", 0.4166, 0.4145, 0.9773], ["O", 0.9115, 0.4619, 0.4741], ["Si", 0.0254, 0.1513, 0.9109], ["O", 0.5941, 0.7952, 0.6463], ["O", 0.7696, 0.3859, 0.7741], ["O", 0.3521, 0.7209, 0.5317], ["O", 0.0618, 0.6234, 0.6615], ["Mg", 0.9805, 0.6213, 0.5067], ["Si", 0.5932, 0.9431, 0.843], ["O", 0.8202, 0.3147, 0.989], ["Mg", 0.6346, 0.5504, 0.5142], ["O", 0.0412, 0.8318, 0.6386], ["Si", 0.4339, 0.8885, 0.9161], ["Mg", 0.3592, 0.4614, 0.6182], ["O", 0.7874, 0.1696, 0.7428], ["O", 0.2568, 0.7647, 0.7022]]}, "definitions": "The barrier for holes is the channel's valence edge less the insulator's, and that for electrons is the insulator's conduction edge less the channel's. By our own rule, the glass's valence edge passes over one filled level for every 20 anions, which in oxides usually puts it 0.2 to 0.7 eV under the highest, and with nitrogen can put it further. Its conduction edge passes over up to as many empty levels that are spread over fewer than ten atoms.", "run_times": ["r²SCAN and HSE06 on the channel's crystal in our DFT code (8 atoms): 85 s on 16 vCPUs (Intel Xeon).", "melt, quench and vibrations of the glass with PET-MAD, 6 runs (112 atoms): 4,597 to 8,632 s each on 4 vCPUs (AMD EPYC).", "r²SCAN relaxation of the glass in our DFT code, 6 runs (112 atoms): 106 to 1,488 s each on 16 vCPUs (AMD EPYC, Intel Xeon).", "levels of the glass in our DFT code, once with HSE06 and twice with dielectric-dependent PBE0, 6 runs (112 atoms): 199 to 477 s each on 16 vCPUs (AMD EPYC, Intel Xeon).", "melt and quench of the insulator on the channel with PET-MAD, 10 runs (254 atoms): 724 to 1,937 s each on 16 vCPUs (AMD EPYC, Intel Xeon).", "r²SCAN relaxation of the stack in our DFT code, 10 runs (254 atoms): 180 to 504 s each on 16 vCPUs (AMD EPYC)."]}